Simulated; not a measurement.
{"formula": "NaPbClF2", "space_group": "Cmcm", "property": "relaxed structure and formation energy", "method": {"name": "r²SCAN", "program": "dft", "known_error": "On oxides and halides in our tests, it missed measured formation enthalpies by 0.07 eV per atom and volumes by 1% on average. Its competing phases and elements may have used any of our builds. Put on one zero, their energies agreed within 0.13 meV per atom in nine of ten, but about one magnetic run in fifty ended in another state."}, "notes": ["A learned potential took the relaxation's first steps, and DFT finished it. No distortion of lower symmetry was looked for, except any that an order of spins or orbitals brings, so the crystal may be unstable against one.", "The values with spin–orbit coupling rest on a further run, with no atom moved. All the others leave it out. In our tests on four compounds of Pb, formation energies lay 0.12 eV per atom below measured enthalpies on average without the coupling, and 0.03 below with it.", "The hull is built from a list of measured and predicted phases of these elements, in the same method. Most of those were relaxed by a learned potential and then loosely by DFT, which in a few left the potential's cell as it was.", "Without spin–orbit coupling, which lowers free atoms of Tl, Pb, Bi and Po, the cohesive energy is too high.", "The formation energy is relative to bcc Na, fcc Pb, Cl₂ molecules and F₂ molecules.", "Our list of phases has no other structure of this formula, so none was compared.", "Without spin–orbit coupling, the gap in r²SCAN of a halide of Tl or Pb is typically about 10% too narrow.", "With spin–orbit coupling a gap in r²SCAN is usually too narrow, so it needn't be nearer the real one than the gap without."], "values": {"formation_energy_eV_per_atom": -2.377, "energy_above_hull_meV_per_atom": 25, "cohesive_energy_eV_per_atom": 3.77, "band_gap_eV": 4.67, "gap_is_direct": false, "least_direct_gap_eV": 5.08, "density_g_per_cm3": 5.32, "volume_Å3_per_atom": 18.95, "magnetic_order": "none", "formation_energy_with_spin_orbit_eV_per_atom": -2.306, "band_gap_with_spin_orbit_eV": 4.19, "least_direct_gap_with_spin_orbit_eV": 4.59, "dimensions_of_bonding": 3, "is_polar": false, "nearest_neighbours_Å": {"Na–F": 2.26, "Pb–F": 2.38, "Pb–Cl": 3.23}, "neighbours": {"Na": "4 F at 2.26 Å, 4 Cl (2 at 3.39 and 2 at 3.51 Å) and 2 Na at 3.44 Å [NaF₄Cl₄ square antiprism; 1 more Cl at 3.97 Å]", "Pb": "4 F at 2.38 Å and 4 Cl (2 at 3.23 and 2 at 3.27 Å)", "Cl": "4 Pb (2 at 3.23 and 2 at 3.27 Å) and 4 Na (2 at 3.39 and 2 at 3.51 Å)", "F": "2 Na at 2.26 Å and 2 Pb at 2.38 Å"}, "shortest_distances_of_other_pairs_Å": {"Na–Pb": 3.66, "Pb–Pb": 3.92}, "lowest_mixture_of_other_formulas": [{"formula": "PbClF", "space_group": "P4/nmm", "share_of_atoms": 0.6, "formation_energy_eV_per_atom": -2.035, "structure_is_from": "the Materials Project"}, {"formula": "NaF", "space_group": "Fm-3m", "share_of_atoms": 0.4, "formation_energy_eV_per_atom": -2.951, "structure_is_from": "the Materials Project"}], "energy_above_that_mixture_meV_per_atom": 25}, "structure": {"cell": {"a": 5.637, "b": 12.105, "c": 5.553}, "sites": [["Na", "4c", 0, 0.0838, 0.25], ["Pb", "4c", 0, 0.3858, 0.25], ["Cl", "4c", 0, 0.7561, 0.25], ["F", "8e", 0.26, 0, 0]], "relaxed_in": "r²SCAN", "before_relaxation": {"source": "a calculated one from the Open Quantum Materials Database", "space_group": "Cmcm", "cell": {"a": 5.543, "b": 11.871, "c": 5.517}, "sites": [["Na", "4c", 0, 0.0904, 0.25], ["Pb", "4c", 0, 0.3823, 0.25], ["Cl", "4c", 0, 0.753, 0.25], ["F", "8e", 0.2559, 0, 0]]}}, "notes_on_the_results": {"notes": ["Through its 4 Cl and 4 F, Na shares faces with 5 Pb, edges with 6 Na and 2 Pb, and corners with 4 Na and 4 Pb. Through its 4 Cl and 4 F, Pb shares faces with 5 Na, edges with 2 Na and 6 Pb, and corners with 4 Na and 4 Pb.", "No moments survive from a start with parallel spins.", "The band gap is indirect, from a point near k = (0.56, 0, 0) to the zone-boundary point k = (0, 1, 0). The least direct gap lies at a point near k = (0.4, 0.02, 0.01). Here k is in the reciprocal axes of the conventional cell."]}, "run_times": {"relaxation_and_ground_state": ["The learned potential PET-MAD, first guess at the structure, which DFT may not use (10 atoms): 13 s on 4 vCPUs (AMD EPYC).", "r²SCAN single point, 2 runs (10 atoms): 8 s (36 k-points) and 12 s (48 k-points, spin-polarised) on 4 vCPUs (Intel Xeon).", "r²SCAN relaxation (10 atoms, 48 k-points, 5 steps): 14 s on 4 vCPUs (Intel Xeon).", "r²SCAN relaxation (10 atoms, 200 k-points, 2 steps): 8 s on 16 vCPUs (Intel Xeon).", "r²SCAN single point with band energies, 4 runs (10 atoms, 48 k-points): from 10 s (bands at 17 k-points) to 23 s (bands at 75 k-points) on 4 vCPUs (Intel Xeon), summing to 60 s.", "r²SCAN+SOC single point with band energies, 2 runs (10 atoms, 36 k-points): 9 s (bands at 13 k-points) and 14 s (with a search for the band edges over many further k-points) on 16 vCPUs (Intel Xeon).", "Together these used 15 vCPU-minutes."]}}